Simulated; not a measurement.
{"formula": "C16H12Br2CuN4", "space_group": "P-1", "property": "magnetic ground state among collinear orders", "method": {"name": "r²SCAN+rVV10", "program": "dft", "known_error": "On insulators without a U in our tests, it told rightly whether a magnet has a net moment or is an antiferromagnet in 124 of 135, missed measured ordered moments by 0.4 μB on average, and gave an order to 9 of 22 that really have none. Its competing phases and elements may have used any of our builds. Put on one zero, their energies agreed within 0.13 meV per atom in nine of ten, but about one magnetic run in fifty ended in another state."}, "notes": ["The moments are spins alone, and a site's is that within a sphere whose radius is about 0.4 of its atom's shortest bond.", "A label such as N1 counts that element's sites, in the structure's order.", "r²SCAN binds monovalent Cu in halides too weakly against divalent Cu and the metal, by 0.3 to 0.5 eV for each Cu atom in our tests against measurement. So it makes the real CuCl, CuBr and CuI unstable, and halides with less Cu too stable.", "Without a U, the gap in r²SCAN+rVV10 of a compound with moments on an open d shell can be several times too narrow."], "caution": "Some of these results are doubtful; see the notes after them.", "values": {"magnetic_order": "antiferromagnetic", "kind_of_order_is_decided_in_this_method": true, "net_moment_μB_per_formula_unit": 0.0, "site_moments_μB": {"Cu": [0.63, -0.63], "N1": [0.06, -0.06], "N3": [0.05, -0.05], "N4": [0.07, -0.07], "Br1": [0.06, -0.06]}, "list_of_orders": [{"order": "spins opposed in all of the Cu–Cu pairs at 7.19 Å, none at 7.26 Å, all at 7.81 Å and all at 7.89 Å", "energy_meV_per_magnetic_atom": -0.7}, {"order": "spins opposed in none of the Cu–Cu pairs at 7.19 Å, all at 7.26 Å, all at 7.81 Å and none at 7.89 Å", "energy_meV_per_magnetic_atom": -0.7}, {"order": "the ground state's order (spins opposed in all of the Cu–Cu pairs at 7.19 Å, all at 7.26 Å, all at 7.81 Å and all at 7.89 Å)", "energy_meV_per_magnetic_atom": -0.7}, {"order": "spins opposed in none of the Cu–Cu pairs at 7.19 Å, none at 7.26 Å, all at 7.81 Å and none at 7.89 Å", "energy_meV_per_magnetic_atom": -0.7}, {"order": "parallel spins", "energy_meV_per_magnetic_atom": 0}]}, "structure": {"cell": {"a": 7.906, "b": 9.053, "c": 10.665, "alpha": 91.64, "beta": 94.15, "gamma": 96.57}, "sites": [["Cu", "2i", 0.2135, 0.2175, 0.2688], ["C", "2i", 0.0318, 0.7768, 0.1511], ["C", "2i", 0.0489, 0.9309, 0.1769], ["C", "2i", 0.1684, 0.76, 0.8512], ["C", "2i", 0.1717, 0.5978, 0.8328], ["C", "2i", 0.1715, 0.7022, 0.1811], ["C", "2i", 0.2326, 0.9991, 0.9112], ["C", "2i", 0.2495, 0.9484, 0.5788], ["C", "2i", 0.2685, 0.8005, 0.557], ["C", "2i", 0.2964, 0.8646, 0.913], ["C", "2i", 0.3253, 0.9317, 0.262], ["C", "2i", 0.3257, 0.7791, 0.2369], ["C", "2i", 0.3826, 0.1989, 0.6698], ["C", "2i", 0.3848, 0.0438, 0.6405], ["C", "2i", 0.4226, 0.7464, 0.596], ["C", "2i", 0.4669, 0.0215, 0.3237], ["C", "2i", 0.4788, 0.7156, 0.2717], ["N", "2i", 0.0337, 0.8272, 0.8131], ["N", "2i", 0.0742, 0.9743, 0.8504], ["N", "2i", 0.1901, 0.0034, 0.2316], ["N", "2i", 0.4478, 0.1667, 0.3454], ["H", "2i", 0.0862, 0.2799, 0.8942], ["H", "2i", 0.0992, 0.5558, 0.7456], ["H", "2i", 0.1153, 0.5407, 0.9116], ["H", "2i", 0.1313, 0.9922, 0.5493], ["H", "2i", 0.1656, 0.5834, 0.1617], ["H", "2i", 0.1657, 0.7234, 0.5116], ["H", "2i", 0.2829, 0.1093, 0.9486], ["H", "2i", 0.2687, 0.2493, 0.6409], ["H", "2i", 0.3035, 0.5726, 0.8344], ["H", "2i", 0.4195, 0.8398, 0.9516], ["H", "2i", 0.4411, 0.631, 0.5783], ["H", "2i", 0.4813, 0.5979, 0.251], ["Br", "2i", 0.1786, 0.4056, 0.4235], ["Br", "2i", 0.3339, 0.3518, 0.0831]], "relaxed_in": "r²SCAN+rVV10", "starting_structure": "a measured one from the Crystallography Open Database"}, "ground_state": {"method": "r²SCAN+rVV10", "program": "dft", "energy_above_hull_meV_per_atom": 227}, "notes_on_the_results": {"notes": ["By their coarse meshes of k-points, the list's energies can be several meV off.", "Its volume ends 5% smaller than in the measured structure from which it began. The calculation leaves out thermal and zero-point expansion.", "Spins are opposed in all of the Cu–Cu pairs at 7.19 Å and in all at 7.26 Å. The spins form alternating (001) layers, 4.9 to 5.7 Å apart. With its spins parallel, the net moment is 1.00 μB per formula unit, which counts the spin outside the spheres too. The spins lie 7.2 Å or more apart and hardly couple, so they would be paramagnetic at all but the lowest temperatures.", "This is the lowest state found from 17 collinear starts. The list's distances and energies, per Cu, are from rougher runs with fewer k-points, on the structure relaxed from parallel spins. With the full k-points, and relaxed only where that promised a gain, this state lies 0.7 meV per Cu below parallel spins. Relaxing this order promised next to no gain, so its structure is the one to which the parallel start relaxed. The list leaves out further states, from −0.5 up."]}}